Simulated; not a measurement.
{"formula": "Ca2NiCu2", "space_group": "Immm", "property": "optical response and colour of a metal", "method": {"name": "r²SCAN", "program": "dft", "known_error": "In our tests on 21 metals, its reflectance near 633 nm missed the measured one by 4 percentage points in the median, but by 19 to 28 in copper, TiN and AuAl₂, and in an earlier test by 38 in VN."}, "notes": ["The spectrum is that of independent particles, without local fields or spin–orbit coupling. The free electrons' damping isn't calculated, but taken as 0.1 eV. The transitions between bands are smeared by 0.1 eV, and their lifetimes, which would smooth peaks and dips, are left out.", "A reflectance is a flat surface's at normal incidence, and the colour is that of its mirror reflection in daylight. They and ε are means over polarisations. The film is free-standing and has that mean ε, and the sunlight is AM1.5G. The sphere is far smaller than the wavelength, and a value for a range is a mean over photon energy.", "r²SCAN puts the filled d bands of Cu too high, so any transitions from them begin too low, in a true metal by some tenths of an eV.", "The lowest plasmon is taken as the first energy at which ε₁ rises through zero with an ε₂ under 2, or under 5 if that zero is sharp. The strongest peak of energy loss can lie far higher."], "values": {"unscreened_plasma_energy_of_free_electrons_eV": 4.72, "least_unscreened_plasma_energy_over_polarisations_eV": 3.76, "polarisation_of_plasmon_and_onset": "along a", "lowest_plasmon_eV": 7.29, "interband_onset_eV": null, "reflectance_percent": {"450 nm": 52, "550 nm": 58, "633 nm": 62, "650 nm": 63}, "permittivity_at_633_nm": {"ε1": -8.2, "ε2": 13}, "interband_ε2": {"0.5 eV": 46, "0.75 eV": 25, "1 eV": 24, "1.25 eV": 22, "1.5 eV": 18, "2 eV": 12, "3 eV": 7.2, "5 eV": 3.9}, "plasmonic_quality_−ε1/ε2_at_633_nm": 0.61, "colour_CIELAB": {"L*": 81, "a*": 0, "b*": 6, "C*": 7}, "sunlight_absorbed_by_an_opaque_piece_percent": 39, "daylight_through_a_10_nm_film_percent": 37, "width_of_hyperbolic_range_eV": 0.0, "absorption_of_a_small_sphere_in_water_um2_per_um3": {"400 to 700 nm": 26, "700 to 1350 nm": 6.2}, "mean_interband_ε2_from_800_to_2500_nm": 25}, "structure": {"cell": {"a": 4.293, "b": 4.974, "c": 8.953}, "sites": [["Ca", "4i", 0, 0, 0.3106], ["Ni", "2b", 0, 0.5, 0.5], ["Cu", "4g", 0, 0.2442, 0]], "relaxed_in": "r²SCAN", "starting_structure": "a calculated one from the Alexandria database"}, "ground_state": {"method": "r²SCAN", "program": "dft", "energy_above_hull_meV_per_atom": 28, "magnetic_order": "none"}, "notes_on_the_results": {"notes": ["The free electrons' plasma energy is 4.72 eV (5.5 along a, 4.7 along b and 3.8 along c). The plasmon is given for light polarised along a, where the crystal conducts best. With the transitions between bands, the lowest plasmon lies at 7.29 eV, where that polarisation's ε₁ rises through zero and ε₂, with the free electrons' part, is 1.7. By axis, the lowest plasmons are: 7.29 eV along a, none under 8 eV along b and none under 8 eV (a zero at 1.08 eV is too damped) along c.", "For light polarised along a, the ε₂ of the transitions between bands is already over 1 at 0.3 eV, the lowest energy that is looked at, so no onset is given. A clear window, in which it stays under 1 just above the plasmon, is looked for only where the plasmon lies under 5 eV.", "At 633 nm, by axis, ε is −14 + 13i along a, −8.6 + 14i along b and −2.0 + 14i along c. Depending on the polarisation, it reflects 73% along a, 63% along b and 50% along c, a contrast of 22 points by the unrounded values.", "The absorption of a small sphere of it in water has no strong, clear peak between 0.5 and 5 eV, but rises to 123 μm² per μm³ by 5 eV. The sphere's plasmon needs ε₁ near −3.5 and a small ε₂.", "From 2.93 eV to 4.54 eV, ε₁ is negative for one polarisation and positive for another, and that is the widest of several such stretches. But to count as hyperbolic it has to be larger in size than ε₂ in both, and no such range is 0.05 eV wide. Within that stretch it comes nearest at 4.36 eV, where ε is −2.6 + 3.7i along a, −4.3 + 3.7i along b and 2.0 + 6.9i along c."]}, "run_times": {"this_property": ["r²SCAN single point with independent-particle optics (5 atoms, 600 k-points, 44 empty bands): 6.0 min on 4 vCPUs (AMD EPYC)."]}}